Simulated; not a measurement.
{"formula": "Mn2FeCuN", "space_group": "P4/mmm", "property": "orbital make-up of the electronic states", "method": {"name": "r²SCAN, with Löwdin's projections of the states", "program": "our DFT code", "known_error": "In our tests on 61 crystals, our DFT code and VASP agreed within 0.05 eV on a centre and 1 point on a share nine times in ten, but another choice of orbitals often changes a share by 10 to 60% of itself, and typically moves a centre by 0.1 eV, or by 0.3 for an early metal's d and 0.7 for a metal's p."}, "notes": ["Our DFT code projects the states on free atoms' orbitals, made orthogonal by Löwdin's method, and our own script averages over energy, so counts and shares are approximate.", "A shell's centre is the mean energy of the middle 80% of its filled states, over all its element's atoms, and its marks are the means around their 10% and 90% points. Its count includes its share of the bonds, so a formally empty shell has one too.", "What a shell has below the lowest energy that is counted, as in the 2s bands of N, O and F, is left out, so its count can be short.", "Energies are from the Fermi level, and states are counted down to −12 eV. A shell may have gaps between its marks, so its centre is a mean and needn't be a level. Weight in a distant band can pull a mark far out, and the centre too.", "Densities of states are of both spins, and are converged to about 5%, except beside narrow peaks and in dips. Those at the Fermi level are averaged over about 0.1 eV, so beside a steep edge they take in its tail.", "The rest of the states lies in shells that aren't named, such as most elements' outer s, or in no orbital, as between the atoms. Most metals' empty p shells aren't projected on, so their neighbours' counts and shares take in part of that weight.", "The remaining notes are on the crystal's structure and ground state.", "r²SCAN can give a metal moments that are too large, or that the real one lacks, and can choose the wrong order.", "r²SCAN's large moments on Mn made several metals' volumes over 5% too large in our tests.", "r²SCAN puts the magnetic metals Cr, Fe and Co too low in energy beside many of their compounds, so this crystal's energy above the hull may be too high."], "caution": "The crystal's structure or ground state is in some doubt; see the notes after the results.", "structure": {"cell": {"a": 3.951, "c": 3.739}, "sites": [["Mn", "2e", 0, 0.5, 0.5], ["Fe", "1a", 0, 0, 0], ["Cu", "1c", 0.5, 0.5, 0], ["N", "1b", 0, 0, 0.5]], "relaxed_in": "r²SCAN", "starting_structure": "a calculated one from the Alexandria database"}, "values": {"filled_shells": {"Mn 3d": {"electrons_per_atom": 5.6, "centre_eV": -2.77, "lower_mark_eV": -5.3, "upper_mark_eV": -1.0}, "Fe 3d": {"electrons_per_atom": 6.6, "centre_eV": -2.68, "lower_mark_eV": -5.6, "upper_mark_eV": -0.5}, "Cu 3d": {"electrons_per_atom": 9.7, "centre_eV": -3.04, "lower_mark_eV": -3.9, "upper_mark_eV": -2.1}, "N 2p": {"electrons_per_atom": 4.4, "centre_eV": -6.41, "lower_mark_eV": -8.0, "upper_mark_eV": -2.7}}, "states_at_the_fermi_level_per_eV_per_atom": 0.46, "mean_states_per_eV_per_atom_in_ranges_from_the_fermi_level": {"−1.5 to 0 eV": 0.68, "−0.3 to 0 eV": 0.57, "0 to 0.3 eV": 0.47, "0 to 1.5 eV": 0.54}, "shares_at_the_fermi_level_percent": {"Fe 3d": 43, "Mn 3d": 33, "N 2p": 6, "Cu 3d": 5, "the rest": 13}, "states_at_the_fermi_level_per_eV_per_atom_of_its_element": {"Mn 3d": 0.38, "Fe 3d": 0.98, "Cu 3d": 0.12, "N 2p": 0.14}}, "ground_state": {"method": "r²SCAN", "program": "our DFT code", "energy_above_hull_meV_per_atom": 102, "magnetic_order": "ferromagnetic", "kind_of_order_is_decided_in_this_method": false}, "notes_on_the_results": {"notes": ["Within 1.5 eV of the Fermi level the density of states, per eV and atom and averaged over about 0.1 eV, is highest (1.25) at −0.95 eV. It stays above half of that from −1.23 to −0.68 eV. Within 1.5 eV of the Fermi level it is lowest (0.27) at +0.50 eV.", "The remaining notes are on the crystal's structure and ground state.", "The magnetic order is undecided, since the lowest states are too close to rank with confidence."]}, "run_times": {"this_property": ["Our DFT code, r²SCAN single point with density of states (5 atoms, 810 k-points, 5,202-point k-mesh for the density of states, spin-polarised): 19 s on 16 vCPUs (AMD EPYC)."]}}